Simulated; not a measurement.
{"material": "amorphous SiO₂/largely crystalline HfO₂ with an oxide layer of 75% La and 25% Al", "family": "dipole layers between amorphous silica and largely crystalline hafnia", "design": {"dopant": "La", "codopant": "Al", "share": 25}, "added_cations_1e14_per_cm2": {"Al": 1.81, "La": 5.44}, "method": "Learned potentials made this structure. NEP89 quenched the two films, and PET-MAD relaxed them, and then, with every mass set to 25 u, melted the middle of the stack at 5000 K, held it at 3200 K for 4.5 ps, cooled it to 1400 K in 9 ps and then to 100 K, and relaxed it. r²SCAN at 500 eV (PAW, Γ point, dipole correction) then relaxed it for up to 12 steps, towards 0.12 eV/Å. Atoms tagged 0 stayed where the potentials put them, and those tagged 2 moved as one body. The undoped stacks' and crystalline oxides' values were calculated beforehand in the DFT code, with the same PAW files. A threshold shift is the vacuum step of a blank, which is the same stack with a layer of HfO₂, less this stack's.", "check_against_measurements": "This method missed its check: for six elements, differences between mean shifts were 0.32 V off, where 0.25 was allowed and predicting no change gives 0.44. That supports a large change's direction, and not its size. The other quantities are unchecked. Measured with Al alone, in other stacks: +40 mV for each 10¹⁴/cm² (Suarez-Segovia et al., IEEE Electron Device Letters), and +0.12 V for 0.56 nm of its oxide (Zheng et al., IEEE Transactions on Electron Devices, 2022).", "limits": "There is no silicon channel, gate metal or fixed charge, and the layer was put at the interface by hand. The potentials have no explicit long-range electrostatics. PET-MAD's energies favour large dipoles more than r²SCAN's do, so it probably exaggerates differences between layers. The slab's free faces can set its gap. The melt's height is fixed by an assumed volume for each oxide, which the added thickness mostly repeats.", "note": "This is one small glass. Its step scatters from glass to glass by 0.6 to 1.2 V, depending on the layer, so only the mean of many is a prediction. A state's shares are as the DFT code divides it among the atoms, and another division would give other shares.", "zero_of_the_shifts": "The blank only adds HfO₂ to HfO₂, which should shift nothing, yet its vacuum step lies 0.26 ± 0.05 V from that of the stack with no layer, for an unknown cause. So the zero of these shifts is unsure by about that much, and those from the blank were mostly more negative than the measured ones.", "threshold_shift_of_all_cells_V": {"mean": -0.486, "standard_error": 0.073, "cells": 128, "mean_from_the_stack_with_no_layer": -0.221}, "r2SCAN": {"vacuum_step_hafnia_less_silica_eV": -2.248, "slab_gap_eV": 3.721, "highest_filled_state_shares": {"Si": 0.03, "O": 0.92, "Hf": 0.0, "La": 0.05, "Al": 0.0}, "lowest_empty_state_shares": {"Si": 0.0, "O": 0.39, "Hf": 0.61, "La": 0.0, "Al": 0.0}, "threshold_shift_V": -0.057, "largest_force_left_eV_per_angstrom": 0.089, "dopants": {"Al": {"effective_coordination_number": 3.87, "oxygen_bond_angstrom": 1.763, "share_of_its_oxygens_on_Si": 0.75, "share_of_its_oxygens_on_Hf": 0.38}, "La": {"effective_coordination_number": 4.95, "oxygen_bond_angstrom": 2.378, "share_of_its_oxygens_on_Si": 0.64, "share_of_its_oxygens_on_Hf": 0.43}}, "Si_O_Si_bridges": 37, "oxygens_on_one_Si": 22, "O_O_bonds": 0}, "structure_from_the_learned_potentials": {"cell_angstrom": [10.5, 10.5, 29.0], "elements": "Si O Si Si Si O O Si O O Si O O O O O Si O Si O O O O Si O Si Si O O O O Si O O O Si Si Si O O O Si Si Si Si O Si O O O O O O Si O O Si O O O O O O O O O Si O O Si O O Hf Hf O O O O Hf O Hf O O O O O O O Hf O O O O Hf Hf O O O Hf Hf O O Hf Hf O O O Hf O O O O O O O Hf Hf O Hf O O O O O O O O Hf O Hf O Hf Hf O O Hf O Hf O Hf O Hf Hf O O O O La O Al La O O O O La Al O O La La O La O", "tags": "00010100000110000111010101100011010000111011011010101100001101001110101121222121112211121121222212212221221122112221221111221112121121122122111111111111111111111111", "positions_angstrom": [[4.517, 4.554, 6.028], [3.075, 4.313, 6.722], [4.161, 9.939, 6.046], [9.442, 10.32, 16.613], [8.043, 7.101, 6.111], [4.277, 0.732, 10.075], [4.951, 3.144, 5.372], [3.866, 0.668, 8.526], [1.1, 3.578, 8.388], [8.564, 9.489, 8.477], [5.426, 1.963, 6.389], [8.712, 7.76, 13.555], [0.105, 4.089, 16.372], [9.339, 2.092, 8.117], [1.422, 2.11, 6.281], [8.844, 5.83, 5.515], [1.598, 0.598, 6.862], [6.666, 6.076, 15.891], [4.348, 10.247, 11.36], [8.815, 1.141, 15.961], [9.036, 8.365, 6.173], [4.874, 6.633, 12.131], [6.899, 2.22, 6.954], [8.148, 6.972, 12.222], [2.257, 0.732, 8.34], [5.557, 7.441, 10.848], [10.057, 8.345, 14.327], [7.51, 6.721, 7.609], [4.508, 1.939, 7.743], [8.569, 0.456, 6.22], [0.576, 9.284, 13.479], [2.46, 4.45, 12.914], [5.689, 4.797, 7.135], [4.612, 7.539, 14.786], [2.621, 10.382, 5.826], [6.006, 6.187, 7.908], [9.541, 4.578, 6.23], [8.461, 1.982, 6.735], [2.962, 10.257, 12.206], [5.694, 6.376, 9.569], [0.31, 7.036, 14.96], [9.264, 9.726, 7.01], [3.906, 6.998, 13.436], [5.932, 4.601, 15.72], [1.624, 3.633, 6.836], [9.274, 9.046, 15.58], [0.346, 3.149, 15.042], [5.227, 0.574, 5.574], [9.419, 6.895, 11.244], [0.638, 4.596, 5.971], [2.674, 7.878, 12.94], [5.017, 7.252, 7.187], [3.5, 3.358, 12.462], [1.788, 9.107, 12.329], [9.304, 4.631, 7.864], [4.519, 5.859, 5.037], [5.155, 7.275, 5.56], [0.322, 10.137, 7.054], [9.397, 3.185, 14.25], [1.051, 9.014, 10.939], [6.736, 7.377, 5.176], [1.128, 1.797, 15.278], [4.384, 8.617, 5.139], [4.37, 9.854, 7.685], [7.032, 7.872, 11.39], [9.728, 3.455, 10.292], [6.998, 0.956, 12.551], [8.979, 3.137, 5.714], [3.547, 9.894, 16.42], [10.008, 3.449, 8.749], [3.265, 5.568, 13.887], [8.223, 0.022, 12.162], [3.723, 2.811, 22.442], [1.868, 6.337, 19.663], [8.966, 1.4, 21.957], [3.725, 1.439, 23.917], [1.976, 3.929, 22.14], [3.666, 2.174, 16.919], [0.224, 2.815, 22.438], [7.287, 10.371, 20.132], [5.634, 1.114, 19.913], [3.645, 5.267, 19.976], [5.472, 1.401, 21.956], [3.721, 6.699, 23.888], [1.339, 2.14, 18.22], [8.666, 4.933, 18.636], [7.019, 2.356, 11.763], [1.978, 9.186, 22.128], [5.265, 6.43, 19.846], [7.217, 2.494, 20.298], [7.224, 4.26, 23.961], [9.089, 2.398, 18.375], [3.72, 4.257, 23.963], [0.227, 8.069, 22.409], [5.472, 5.407, 23.526], [8.972, 3.926, 22.146], [7.145, 7.543, 20.203], [3.73, 9.495, 23.947], [8.977, 0.145, 23.534], [2.082, 0.88, 16.784], [5.472, 3.927, 22.15], [0.226, 4.259, 23.955], [7.226, 8.066, 22.413], [4.002, 3.639, 18.39], [0.223, 6.699, 23.88], [5.469, 6.654, 21.934], [3.798, 2.283, 20.083], [9.303, 6.607, 19.743], [5.481, 9.184, 22.131], [1.976, 6.659, 21.93], [5.297, 10.072, 18.646], [0.302, 5.128, 20.215], [7.221, 1.441, 23.918], [0.228, 9.497, 23.947], [0.226, 1.44, 23.908], [9.022, 0.986, 19.859], [3.728, 8.067, 22.41], [7.221, 6.699, 23.889], [7.376, 3.435, 18.454], [3.757, 7.905, 20.187], [2.174, 4.53, 18.201], [0.348, 7.737, 20.267], [8.968, 6.656, 21.931], [7.23, 9.496, 23.952], [5.853, 4.691, 18.973], [7.19, 3.53, 16.27], [5.74, 4.066, 14.262], [1.975, 5.407, 23.519], [8.525, 7.576, 18.098], [7.221, 2.813, 22.444], [0.143, 2.574, 20.358], [7.111, 8.933, 18.561], [8.973, 5.407, 23.521], [2.555, 7.268, 17.885], [4.583, 4.691, 16.633], [5.479, 0.145, 23.535], [1.98, 1.403, 21.955], [0.166, 3.866, 18.588], [8.976, 9.184, 22.129], [1.979, 0.145, 23.532], [6.542, 9.077, 16.457], [1.653, 1.161, 19.953], [3.642, 8.872, 18.245], [2.588, 10.403, 18.78], [8.588, 10.238, 18.031], [5.534, 0.19, 12.351], [5.821, 2.119, 18.171], [2.076, 5.829, 16.171], [0.477, 10.237, 16.991], [8.059, 2.365, 15.039], [9.055, 6.229, 16.383], [7.623, 5.503, 12.569], [5.362, 7.473, 17.987], [6.877, 1.394, 14.177], [0.131, 10.464, 20.112], [9.942, 4.635, 12.063], [5.736, 7.56, 16.148], [0.262, 6.144, 18.009], [4.674, 8.77, 10.68], [5.467, 0.695, 16.178], [9.337, 9.326, 10.544], [1.615, 5.152, 11.778], [5.649, 4.042, 12.031], [1.289, 4.078, 14.068]]}, "structure_after_r2SCAN": {"cell_angstrom": [10.5, 10.5, 29.0], "elements": "Si O Si Si Si O O Si O O Si O O O O O Si O Si O O O O Si O Si Si O O O O Si O O O Si Si Si O O O Si Si Si Si O Si O O O O O O Si O O Si O O O O O O O O O Si O O Si O O Hf Hf O O O O Hf O Hf O O O O O O O Hf O O O O Hf Hf O O O Hf Hf O O Hf Hf O O O Hf O O O O O O O Hf Hf O Hf O O O O O O O O Hf O Hf O Hf Hf O O Hf O Hf O Hf O Hf Hf O O O O La O Al La O O O O La Al O O La La O La O", "tags": "00010100000110000111010101100011010000111011011010101100001101001110101121222121112211121121222212212221221122112221221111221112121121122122111111111111111111111111", "positions_angstrom": [[4.517, 4.554, 6.028], [3.075, 4.313, 6.722], [4.161, 9.939, 6.046], [9.792, 9.831, 16.314], [8.043, 7.101, 6.111], [4.301, 0.606, 10.072], [4.951, 3.144, 5.372], [3.866, 0.668, 8.526], [1.1, 3.578, 8.388], [8.564, 9.489, 8.477], [5.426, 1.963, 6.389], [8.863, 7.515, 13.3], [0.556, 3.618, 16.024], [9.339, 2.092, 8.117], [1.422, 2.11, 6.281], [8.844, 5.83, 5.515], [1.598, 0.598, 6.862], [7.075, 5.626, 15.617], [4.499, 10.044, 11.279], [9.128, 0.59, 15.578], [9.036, 8.365, 6.173], [5.177, 6.442, 12.04], [6.899, 2.22, 6.954], [8.364, 6.857, 11.874], [2.257, 0.732, 8.34], [5.703, 7.316, 10.753], [10.281, 7.891, 14.03], [7.51, 6.721, 7.609], [4.508, 1.939, 7.743], [8.569, 0.456, 6.22], [0.801, 8.917, 13.301], [2.897, 4.069, 12.581], [5.689, 4.797, 7.135], [4.865, 7.073, 14.715], [2.621, 10.382, 5.826], [6.006, 6.187, 7.908], [9.541, 4.578, 6.23], [8.461, 1.982, 6.735], [3.215, 10.005, 12.281], [5.739, 6.208, 9.531], [0.497, 6.462, 14.432], [9.264, 9.726, 7.01], [4.184, 6.659, 13.311], [6.353, 4.158, 15.358], [1.624, 3.633, 6.836], [9.654, 8.45, 15.43], [0.764, 2.698, 14.666], [5.227, 0.574, 5.574], [9.697, 6.908, 10.979], [0.638, 4.596, 5.971], [2.941, 7.564, 12.897], [5.017, 7.252, 7.187], [3.984, 3.049, 12.104], [2.089, 8.802, 12.239], [9.304, 4.631, 7.864], [4.519, 5.859, 5.037], [5.155, 7.275, 5.56], [0.322, 10.137, 7.054], [9.794, 2.76, 13.939], [1.485, 8.758, 10.79], [6.736, 7.377, 5.176], [1.54, 1.342, 14.932], [4.384, 8.617, 5.139], [4.37, 9.854, 7.685], [7.208, 7.758, 11.144], [9.748, 3.488, 10.298], [7.233, 0.626, 12.278], [8.979, 3.137, 5.714], [3.923, 9.409, 16.108], [10.008, 3.449, 8.749], [3.598, 5.176, 13.641], [8.525, -0.257, 11.995], [4.142, 2.246, 22.126], [2.305, 5.826, 19.332], [9.386, 0.835, 21.64], [4.145, 0.873, 23.6], [2.395, 3.364, 21.824], [4.078, 1.655, 16.604], [0.644, 2.249, 22.121], [7.703, 9.856, 19.846], [6.058, 0.61, 19.587], [4.064, 4.726, 19.644], [5.891, 0.835, 21.64], [4.14, 6.133, 23.571], [1.774, 1.644, 17.902], [9.097, 4.412, 18.342], [7.148, 1.932, 11.363], [2.398, 8.62, 21.812], [5.677, 5.899, 19.533], [7.653, 1.981, 19.969], [7.643, 3.694, 23.644], [9.517, 1.884, 18.015], [4.14, 3.691, 23.646], [0.646, 7.503, 22.092], [5.891, 4.842, 23.21], [9.391, 3.36, 21.829], [7.547, 7.013, 19.92], [4.149, 8.929, 23.63], [9.396, -0.421, 23.218], [2.471, 0.398, 16.436], [5.891, 3.361, 21.834], [0.645, 3.694, 23.639], [7.646, 7.5, 22.096], [4.425, 3.127, 18.046], [0.642, 6.133, 23.564], [5.888, 6.088, 21.618], [4.229, 1.753, 19.762], [9.724, 6.08, 19.443], [5.9, 8.618, 21.815], [2.395, 6.093, 21.614], [5.674, 9.544, 18.402], [0.747, 4.598, 19.878], [7.64, 0.875, 23.601], [0.647, 8.931, 23.63], [0.645, 0.874, 23.591], [9.44, 0.478, 19.528], [4.147, 7.501, 22.094], [7.64, 6.134, 23.572], [7.799, 2.923, 18.112], [4.146, 7.351, 19.874], [2.602, 4.027, 17.851], [0.77, 7.201, 19.96], [9.387, 6.09, 21.614], [7.65, 8.93, 23.635], [6.282, 4.17, 18.656], [7.602, 3.09, 15.932], [6.198, 3.782, 13.856], [2.394, 4.842, 23.202], [8.939, 7.082, 17.842], [7.64, 2.247, 22.127], [0.547, 2.049, 20.035], [7.513, 8.433, 18.293], [9.393, 4.841, 23.205], [2.969, 6.764, 17.557], [5.014, 4.158, 16.297], [5.898, -0.421, 23.219], [2.399, 0.837, 21.638], [0.593, 3.355, 18.246], [9.395, 8.618, 21.813], [2.398, -0.421, 23.216], [6.926, 8.603, 16.203], [2.068, 0.65, 19.624], [4.043, 8.381, 17.905], [2.953, 9.862, 18.464], [8.962, 9.761, 17.735], [5.791, -0.188, 12.199], [6.265, 1.587, 17.828], [2.466, 5.33, 15.858], [0.837, 9.82, 16.666], [8.467, 1.92, 14.715], [9.442, 5.737, 16.108], [7.938, 5.34, 12.124], [5.78, 6.965, 17.717], [7.174, 1.094, 13.888], [0.542, 9.956, 19.785], [10.401, 4.717, 11.953], [6.138, 7.077, 15.911], [0.677, 5.647, 17.686], [4.745, 8.578, 10.553], [5.862, 0.209, 15.806], [9.763, 9.284, 10.351], [2.079, 4.858, 11.477], [6.108, 3.821, 11.571], [1.705, 3.616, 13.687]]}, "run_times": ["melt and quench of 2 cells with the learned potential PET-MAD, 64 runs (164 atoms): 2,437 to 4,564 s each on 4 vCPUs (AMD EPYC, Intel Xeon).", "r²SCAN relaxation, 128 runs (164 atoms): 139 to 1,220 s each on 16 vCPUs (AMD EPYC, Intel Xeon).", "HSE06 single point, 4 runs (164 atoms): 522 to 1,167 s each on 16 vCPUs (AMD EPYC, Intel Xeon)."]}